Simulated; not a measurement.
{"formula": "Sr2Bi2Te5", "space_group": "P-3m1", "property": "relaxed structure and formation energy", "method": {"name": "r²SCAN+rVV10", "program": "dft", "known_error": "On layered crystals in our tests, it missed measured formation enthalpies by 0.08 eV per atom and volumes by 1.9% on average. Its competing phases and elements may have used any of our builds. Put on one zero, their energies agreed within 0.13 meV per atom in nine of ten, but about one magnetic run in fifty ended in another state."}, "notes": ["A learned potential took the relaxation's first steps, and DFT finished it. No distortion of lower symmetry was looked for, except any that an order of spins or orbitals brings, so the crystal may be unstable against one.", "The hull is built from a list of measured and predicted phases of these elements, in the same method. Most of those were relaxed by a learned potential and then loosely by DFT, which in a few left the potential's cell as it was.", "Without spin–orbit coupling, which lowers free atoms of Tl, Pb, Bi and Po, the cohesive energy is too high.", "A label such as Te1 counts that element's sites, in the structure's order.", "The formation energy is relative to fcc Sr (ferromagnetic in r²SCAN+rVV10, unlike the real metal; the moments lower that metal by about 8 meV per Sr atom), rhombohedral Bi and trigonal Te.", "Our list of phases has no other structure of this formula, so none was compared.", "Without spin–orbit coupling, the gap in r²SCAN+rVV10 of a compound of Pb, Bi or Po can be far wider than the real one, as it is in PbTe and Bi₂Te₃.", "With spin–orbit coupling a gap in r²SCAN+rVV10 is usually too narrow, so it needn't be nearer the real one than the gap without."], "values": {"formation_energy_eV_per_atom": -1.02, "energy_above_hull_meV_per_atom": 36, "cohesive_energy_eV_per_atom": 3.41, "band_gap_eV": 0.86, "gap_is_direct": true, "least_direct_gap_eV": 0.86, "density_g_per_cm3": 6.32, "volume_Å3_per_atom": 35.95, "magnetic_order": "none", "formation_energy_with_spin_orbit_eV_per_atom": -0.97, "band_gap_with_spin_orbit_eV": 0.0, "states_at_fermi_level_with_spin_orbit_per_eV_per_atom": null, "dimensions_of_bonding": 2, "is_polar": false, "nearest_neighbours_Å": {"Bi–Te": 3.08, "Sr–Te": 3.29}, "neighbours": {"Sr": "6 Te (3 at 3.29 and 3 at 3.30 Å) [SrTe₆ octahedron, angles 87 to 93°]", "Bi": "6 Te (3 at 3.08 and 3 at 3.30 Å) [BiTe₆ octahedron, angles 87 to 95°]", "Te1": "6 Sr at 3.29 Å", "Te2": "3 Bi at 3.08 Å", "Te3": "3 Sr at 3.30 Å and 3 Bi at 3.30 Å"}, "lowest_mixture_of_other_formulas": [{"formula": "Bi2Te3", "space_group": "R-3m", "share_of_atoms": 0.556, "formation_energy_eV_per_atom": -0.268, "structure_is_from": "the Materials Project"}, {"formula": "SrTe", "space_group": "Fm-3m", "share_of_atoms": 0.444, "formation_energy_eV_per_atom": -2.04, "structure_is_from": "the Materials Project"}], "energy_above_that_mixture_meV_per_atom": 36}, "structure": {"cell": {"a": 4.537, "c": 18.151}, "sites": [["Sr", "2d", "1/3", "2/3", 0.1095], ["Bi", "2c", 0, 0, 0.3306], ["Te", "1a", 0, 0, 0], ["Te", "2d", "1/3", "2/3", 0.4201], ["Te", "2d", "1/3", "2/3", 0.78]], "relaxed_in": "r²SCAN+rVV10", "before_relaxation": {"source": "a calculated one, made by putting other elements into a structure from the Materials Project or the Crystallography Open Database and relaxing it with the learned potential PET-OMat", "space_group": "P-3m1", "cell": {"a": 4.601, "c": 18.293}, "sites": [["Sr", "2d", "1/3", "2/3", 0.1092], ["Bi", "2c", 0, 0, 0.3292], ["Te", "1a", 0, 0, 0], ["Te", "2d", "1/3", "2/3", 0.4173], ["Te", "2d", "1/3", "2/3", 0.7798]]}}, "notes_on_the_results": {"notes": ["The values with spin–orbit coupling rest on a further run, with no atom moved. All the others leave it out. In our tests on four compounds of Pb, formation energies lay 0.12 eV per atom below measured enthalpies on average without the coupling, and 0.03 below with it. Its states at the Fermi level have no value with spin–orbit coupling, since the mesh of k-points doesn't resolve so few.", "Through its 6 Te, Sr shares edges with 9 Sr and 3 Bi, and corners with 3 Sr (Sr–Te–Sr 180°) and 3 Bi. Through its 6 Te, Bi shares edges with 3 Sr and 6 Bi, and corners with 3 Sr.", "The strongest bonds, judged by their lengths, form layers, and the shortest contact between those is Te–Te at 3.91 Å.", "No moments survive from a start with parallel spins.", "The band gap is direct, at Γ.", "With spin–orbit coupling any gap is at most 0.02 eV."]}, "run_times": {"relaxation_and_ground_state": ["r²SCAN+rVV10 single point, 2 runs (9 atoms, 36 k-points): 6 s and 34 s (spin-polarised) on 4 vCPUs (AMD EPYC).", "r²SCAN+rVV10 relaxation, 2 runs (9 atoms): 11 s (144 k-points, 2 steps) and 20 s (98 k-points, 7 steps) on 4 vCPUs.", "r²SCAN+rVV10 single point with band energies (9 atoms, 98 k-points, bands at 71 k-points): 12 s on 16 vCPUs (AMD EPYC).", "r²SCAN+rVV10 single point with band energies (9 atoms, 98 k-points, bands at 7 k-points): 12 s on 4 vCPUs (AMD EPYC).", "r²SCAN+rVV10+SOC single point with band energies (9 atoms, 36 k-points, bands at 8 k-points): 10 s on 16 vCPUs (AMD EPYC).", "r²SCAN+rVV10+SOC single point with density of states (9 atoms, 98 k-points, 784-point k-mesh for the density of states): 98 s on 16 vCPUs (AMD EPYC).", "Together these used 38 vCPU-minutes."]}}